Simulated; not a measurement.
{"formula": "Sc5Co4Si10", "space_group": "P4/mbm", "property": "plasma frequency and Fermi velocity", "method": {"name": "r²SCAN", "program": "The DFT code and BoltzTraP2 26.3.1", "known_error": "In our tests on 28 metals, its plasma frequencies missed the measured ones by 13% in the median and were mostly too high, most of all in the magnets Fe and FeSn, at 1.7 and 2.6 times the measured."}, "notes": ["BoltzTraP2 interpolated the bands from 285 irreducible k-points. The sums over the Fermi surface are at 300 K, without spin–orbit coupling. The plasma frequency is Drude's, unscreened. All electrons are taken to have one mean free path λ, which isn't calculated. Correlations that make electrons heavier are left out.", "The remaining notes are on the crystal's structure and ground state.", "r²SCAN puts the magnetic metals Cr, Fe and Co too low in energy beside many of their compounds, so one that has been made can seem unstable, most of all where that element is among its competing phases."], "values": {"plasma_frequency_eV": 2.98, "rms_fermi_velocity_1e5_m_per_s": 3.43, "resistivity_times_mean_free_path_1e-16_ohm_m2": 20.5, "lowest_plasma_frequency_eV": 1.85, "highest_plasma_frequency_eV": 4.44, "resistivity_times_mean_free_path_along_best_axis_1e-16_ohm_m2": 9.79, "resistivity_times_mean_free_path_along_worst_axis_1e-16_ohm_m2": 45.5}, "structure": {"cell": {"a": 11.944, "c": 3.917}, "sites": [["Sc", "2a", 0, 0, 0], ["Sc", "4h", 0.1114, 0.6114, 0.5], ["Sc", "4h", 0.3233, 0.8233, 0.5], ["Co", "8i", 0.0251, 0.2455, 0], ["Si", "4g", 0.4314, 0.9314, 0], ["Si", "8i", 0.1558, 0.8015, 0], ["Si", "8j", 0.0009, 0.1652, 0.5]], "relaxed_in": "r²SCAN", "starting_structure": "a measured one from the Crystallography Open Database"}, "ground_state": {"method": "r²SCAN", "program": "dft", "energy_above_hull_meV_per_atom": 11, "magnetic_order": "none"}, "notes_on_the_results": {"notes": ["The plasma frequency is 1.85 eV in the ab plane and 4.44 along c, with a root mean square of 2.98. On their own k-mesh, these sums have 0.42 states per eV and atom at the Fermi level.", "The resistivity times λ is 45.5 × 10⁻¹⁶ Ω m² in the ab plane and 9.79 along c, with a harmonic mean of 20.5."]}, "run_times": {"this_property": ["r²SCAN single point with band energies, 7 runs (38 atoms, 80 k-points): from 30 s (bands at 24 k-points) to 2.8 min (bands at 320 k-points) on 16 vCPUs (AMD EPYC), summing to 11 min.", "BoltzTraP2, band interpolation and Boltzmann transport, 4 runs (38 atoms, 17 bands): from 3 s (54 irreducible k-points) to 4 s (285 irreducible k-points) on 4 vCPUs (Intel Xeon), summing to 15 s.", "Together these used 3.0 vCPU-hours."]}}